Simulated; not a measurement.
{"material": "amorphous SiO₂/largely crystalline HfO₂ with an oxide layer of 75% In and 25% Ti", "family": "dipole layers between amorphous silica and largely crystalline hafnia", "design": {"dopant": "In", "codopant": "Ti", "share": 25}, "added_cations_1e14_per_cm2": {"In": 5.44, "Ti": 1.81}, "method": "Learned potentials made this structure. NEP89 quenched the two films, and PET-MAD relaxed them, and then, with every mass set to 25 u, melted the middle of the stack at 5000 K, held it at 3200 K for 4.5 ps, cooled it to 1400 K in 9 ps and then to 100 K, and relaxed it. r²SCAN at 500 eV (PAW, Γ point, dipole correction) then relaxed it for up to 12 steps, towards 0.12 eV/Å. Atoms tagged 0 stayed where the potentials put them, and those tagged 2 moved as one body. The undoped stacks' and crystalline oxides' values were calculated beforehand in the DFT code, with the same PAW files. A threshold shift is the vacuum step of a blank, which is the same stack with a layer of HfO₂, less this stack's.", "check_against_measurements": "This method missed its check: for six elements, differences between mean shifts were 0.32 V off, where 0.25 was allowed and predicting no change gives 0.44. That supports a large change's direction, and not its size. The other quantities are unchecked. No measured shift was compared for In. Measured with Ti alone, in other stacks: about +0.25 V for 1 nm of its oxide (Maeng et al., Applied Physics Letters 96, 082905, 2010).", "limits": "There is no silicon channel, gate metal or fixed charge, and the layer was put at the interface by hand. The potentials have no explicit long-range electrostatics. PET-MAD's energies favour large dipoles more than r²SCAN's do, so it probably exaggerates differences between layers. The slab's free faces can set its gap. The melt's height is fixed by an assumed volume for each oxide, which the added thickness mostly repeats.", "note": "This is one small glass. Its step scatters from glass to glass by 0.6 to 1.2 V, depending on the layer, so only the mean of many is a prediction. A state's shares are as the DFT code divides it among the atoms, and another division would give other shares.", "zero_of_the_shifts": "The blank only adds HfO₂ to HfO₂, which should shift nothing, yet its vacuum step lies 0.26 ± 0.05 V from that of the stack with no layer, for an unknown cause. So the zero of these shifts is unsure by about that much, and those from the blank were mostly more negative than the measured ones. This layer's mean shift is negative from the blank and positive from the stack with no layer, so the calculation doesn't show which way it moves a threshold.", "threshold_shift_of_all_cells_V": {"mean": -0.043, "standard_error": 0.065, "cells": 127, "mean_from_the_stack_with_no_layer": 0.22}, "r2SCAN": {"vacuum_step_hafnia_less_silica_eV": -1.399, "slab_gap_eV": 3.408, "highest_filled_state_shares": {"O": 0.95, "Si": 0.02, "Hf": 0.0, "In": 0.02, "Ti": 0.0}, "lowest_empty_state_shares": {"O": 0.21, "Si": 0.0, "Hf": 0.06, "In": 0.01, "Ti": 0.72}, "threshold_shift_V": 0.945, "largest_force_left_eV_per_angstrom": 0.088, "dopants": {"In": {"effective_coordination_number": 4.8, "oxygen_bond_angstrom": 2.111, "share_of_its_oxygens_on_Si": 0.41, "share_of_its_oxygens_on_Hf": 0.64}, "Ti": {"effective_coordination_number": 4.43, "oxygen_bond_angstrom": 1.889, "share_of_its_oxygens_on_Si": 0.0, "share_of_its_oxygens_on_Hf": 0.8}}, "Si_O_Si_bridges": 43, "oxygens_on_one_Si": 11, "O_O_bonds": 0}, "structure_from_the_learned_potentials": {"cell_angstrom": [10.5, 10.5, 29.0], "elements": "O O Si Si Si O O O Si O O Si O O Si O Si O Si Si O O O O O Si O Si O O O O Si O Si Si O O Si O O O O Si O O O O O O Si O O Si O O O O O O Si O Si O Si Si O O O Si Si O O O O O O O Hf O O Hf O Hf O Hf Hf O Hf O Hf Hf O O Hf O O O Hf O O O O O O Hf O O Hf O O Hf O O Hf O Hf O Hf O Hf Hf Hf O Hf O Hf O O O Hf O O O O O O O O O Hf O O Hf In O O In O Ti O In O O O O In In O O In O Ti O O", "tags": "111000111001100110111010000111100000001000100111101011110011111010111000221111211121221112211211222122211221112111112111122122111212121122111112111111111111111111111", "positions_angstrom": [[4.832, 8.683, 10.412], [9.495, 0.815, 10.606], [0.436, 5.929, 11.028], [5.177, 0.056, 6.919], [10.236, 8.836, 7.305], [8.065, 0.122, 8.618], [7.805, 2.746, 11.172], [1.547, 10.301, 10.515], [6.294, 0.726, 12.783], [1.141, 4.42, 7.698], [4.697, 5.555, 5.738], [1.07, 2.804, 11.859], [7.933, 0.822, 12.915], [2.021, 5.082, 5.334], [1.091, 3.98, 6.132], [1.175, 6.465, 12.364], [6.385, 3.276, 16.428], [6.965, 6.523, 6.882], [9.092, 10.048, 9.714], [4.78, 4.774, 9.542], [1.129, 6.24, 9.6], [5.476, 10.496, 8.482], [7.915, 6.888, 9.197], [4.266, 1.364, 6.52], [8.49, 2.088, 6.889], [3.159, 6.142, 5.864], [2.283, 10.496, 5.548], [5.062, 10.255, 10.053], [1.83, 3.591, 13.146], [1.659, 2.393, 10.386], [4.909, 6.147, 10.371], [9.384, 10.019, 6.509], [2.674, 8.983, 6.062], [4.204, 9.258, 6.639], [2.622, 1.268, 6.532], [8.585, 3.684, 6.545], [8.774, 4.814, 7.726], [2.877, 6.382, 7.451], [2.291, 1.022, 9.733], [6.706, 0.15, 6.312], [2.934, 7.616, 5.18], [1.292, 8.655, 6.893], [0.204, 9.57, 12.746], [8.154, 0.487, 7.04], [1.854, 2.555, 5.953], [8.46, 8.988, 10.72], [3.187, 4.586, 9.293], [5.908, 4.272, 15.244], [5.349, 3.519, 10.393], [9.471, 7.399, 7.112], [6.353, 3.33, 11.647], [7.084, 4.106, 5.954], [6.896, 7.298, 11.61], [8.815, 1.645, 11.814], [6.079, 0.182, 11.254], [4.714, 7.366, 12.866], [10.009, 3.853, 5.699], [5.543, 4.683, 8.102], [1.861, 1.252, 12.675], [9.433, 6.513, 11.191], [8.191, 7.413, 10.686], [5.737, 2.269, 12.74], [1.556, 10.197, 12.147], [2.164, 1.002, 8.092], [5.276, 7.39, 11.358], [2.068, 5.464, 8.514], [10.119, 2.305, 12.506], [3.823, 0.799, 10.186], [6.563, 4.775, 12.286], [8.352, 6.4, 7.744], [6.032, 5.204, 6.628], [10.206, 9.215, 8.885], [9.437, 3.356, 22.175], [1.931, 10.216, 21.557], [1.671, 6.222, 14.815], [5.637, 10.437, 14.058], [2.734, 9.24, 12.727], [10.41, 1.252, 15.508], [3.373, 8.617, 22.005], [9.894, 3.434, 18.0], [7.153, 0.401, 18.566], [8.576, 9.289, 18.362], [10.015, 8.7, 23.82], [5.977, 3.75, 20.926], [1.962, 1.621, 23.482], [3.142, 1.58, 21.819], [0.456, 5.032, 13.794], [5.098, 5.746, 20.904], [6.378, 0.334, 16.78], [4.191, 3.398, 21.971], [8.748, 1.437, 21.971], [0.644, 0.085, 19.884], [10.449, 8.601, 19.527], [6.872, 4.772, 22.716], [6.027, 10.425, 20.711], [10.094, 1.808, 20.348], [9.828, 7.05, 21.934], [7.274, 7.763, 23.746], [5.999, 6.636, 22.795], [5.328, 9.005, 19.149], [9.942, 10.191, 21.68], [1.566, 3.572, 21.682], [2.042, 8.668, 23.635], [6.89, 1.969, 21.158], [2.366, 1.365, 16.446], [0.688, 6.943, 23.395], [1.785, 6.832, 21.696], [2.092, 1.726, 19.877], [6.249, 7.352, 19.791], [2.485, 5.217, 20.003], [1.954, 5.047, 23.704], [3.552, 1.64, 18.175], [0.844, 3.787, 15.523], [9.822, 5.921, 16.9], [0.886, 10.277, 16.609], [4.471, 10.432, 17.276], [8.781, 5.26, 21.936], [4.393, 8.028, 16.078], [0.828, 3.421, 19.651], [4.831, 3.641, 19.202], [1.176, 7.056, 19.748], [3.085, 5.193, 21.996], [0.573, 3.405, 23.376], [2.098, 6.982, 17.966], [8.444, 8.559, 22.342], [9.957, 1.44, 23.663], [3.696, 8.619, 18.015], [10.299, 5.321, 19.885], [7.687, 9.042, 20.22], [7.441, 10.353, 22.339], [8.68, 5.148, 18.471], [9.978, 5.23, 23.716], [7.504, 6.855, 21.382], [5.458, 8.408, 21.558], [7.731, 4.55, 20.19], [2.94, 8.213, 20.044], [4.003, 6.783, 23.057], [4.369, 0.04, 22.243], [2.122, 10.094, 18.308], [7.888, 7.071, 18.469], [9.509, 2.898, 16.064], [4.514, 1.086, 19.915], [2.231, 3.603, 18.175], [0.749, 10.29, 23.269], [5.333, 6.201, 16.209], [10.003, 0.265, 18.179], [7.506, 2.1, 16.015], [1.631, 5.374, 16.681], [4.929, 6.592, 18.36], [3.8, 4.992, 18.661], [3.739, 4.97, 16.79], [7.381, 5.223, 13.992], [9.988, 8.672, 16.639], [7.495, 9.202, 16.63], [7.216, 6.685, 15.437], [5.227, 2.292, 16.993], [1.069, 8.061, 13.842], [4.179, 8.892, 14.165], [0.335, 4.348, 11.426], [1.988, 9.237, 15.356], [1.857, 2.059, 14.625], [9.107, 4.184, 14.487], [8.978, 7.298, 15.932], [7.231, 4.249, 17.419], [9.675, 6.915, 14.325]]}, "structure_after_r2SCAN": {"cell_angstrom": [10.5, 10.5, 29.0], "elements": "O O Si Si Si O O O Si O O Si O O Si O Si O Si Si O O O O O Si O Si O O O O Si O Si Si O O Si O O O O Si O O O O O O Si O O Si O O O O O O Si O Si O Si Si O O O Si Si O O O O O O O Hf O O Hf O Hf O Hf Hf O Hf O Hf Hf O O Hf O O O Hf O O O O O O Hf O O Hf O O Hf O O Hf O Hf O Hf O Hf Hf Hf O Hf O Hf O O O Hf O O O O O O O O O Hf O O Hf In O O In O Ti O In O O O O In In O O In O Ti O O", "tags": "111000111001100110111010000111100000001000100111101011110011111010111000221111211121221112211211222122211221112111112111122122111212121122111112111111111111111111111", "positions_angstrom": [[4.902, 8.719, 10.408], [9.596, 0.885, 10.491], [0.483, 6.07, 10.931], [5.177, 0.056, 6.919], [10.236, 8.836, 7.305], [8.065, 0.122, 8.618], [7.904, 2.801, 11.06], [1.573, 10.405, 10.475], [6.49, 0.816, 12.721], [1.141, 4.42, 7.698], [4.697, 5.555, 5.738], [1.225, 2.931, 11.75], [8.12, 0.888, 12.79], [2.021, 5.082, 5.334], [1.091, 3.98, 6.132], [1.337, 6.688, 12.147], [6.929, 3.331, 16.105], [6.965, 6.523, 6.882], [9.126, 10.086, 9.697], [4.804, 4.813, 9.551], [1.078, 6.333, 9.463], [5.476, 10.496, 8.482], [7.946, 6.92, 9.202], [4.266, 1.364, 6.52], [8.49, 2.088, 6.889], [3.159, 6.142, 5.864], [2.283, 10.496, 5.548], [5.096, 10.295, 10.058], [2.09, 3.761, 12.935], [1.74, 2.505, 10.268], [4.981, 6.19, 10.366], [9.384, 10.019, 6.509], [2.674, 8.983, 6.062], [4.204, 9.258, 6.639], [2.622, 1.268, 6.532], [8.585, 3.684, 6.545], [8.774, 4.814, 7.726], [2.877, 6.382, 7.451], [2.347, 1.095, 9.7], [6.706, 0.15, 6.312], [2.934, 7.616, 5.18], [1.292, 8.655, 6.893], [0.402, 9.784, 12.801], [8.154, 0.487, 7.04], [1.854, 2.555, 5.953], [8.512, 9.05, 10.743], [3.194, 4.664, 9.354], [6.386, 4.422, 15.056], [5.386, 3.566, 10.406], [9.471, 7.399, 7.112], [6.476, 3.403, 11.589], [7.084, 4.106, 5.954], [6.954, 7.356, 11.627], [8.969, 1.746, 11.696], [6.133, 0.231, 11.244], [4.778, 7.437, 12.866], [10.009, 3.853, 5.699], [5.543, 4.683, 8.102], [2.047, 1.434, 12.559], [9.464, 6.576, 11.21], [8.23, 7.478, 10.677], [5.912, 2.345, 12.716], [1.713, 10.376, 12.097], [2.164, 1.002, 8.092], [5.33, 7.431, 11.354], [2.068, 5.464, 8.514], [10.274, 2.415, 12.358], [3.871, 0.854, 10.18], [6.741, 4.848, 12.188], [8.352, 6.4, 7.744], [6.032, 5.204, 6.628], [10.206, 9.215, 8.885], [9.966, 3.512, 21.908], [2.46, 10.373, 21.289], [2.065, 6.415, 14.549], [5.934, 10.544, 14.063], [2.954, 9.445, 12.56], [10.87, 1.467, 15.348], [3.903, 8.773, 21.737], [10.503, 3.629, 17.794], [7.678, 0.537, 18.101], [9.045, 9.504, 18.067], [10.545, 8.857, 23.552], [6.502, 3.896, 20.651], [2.491, 1.778, 23.214], [3.672, 1.736, 21.551], [0.768, 5.223, 13.61], [5.628, 5.9, 20.67], [6.822, 0.382, 16.326], [4.72, 3.555, 21.703], [9.278, 1.594, 21.703], [1.162, 0.24, 19.633], [10.952, 8.768, 19.284], [7.402, 4.929, 22.448], [6.534, 10.567, 20.468], [10.637, 1.968, 20.105], [10.357, 7.207, 21.666], [7.804, 7.92, 23.479], [6.528, 6.793, 22.527], [5.845, 9.144, 18.884], [10.471, 10.348, 21.412], [2.096, 3.729, 21.414], [2.572, 8.824, 23.367], [7.427, 2.118, 20.861], [2.875, 1.507, 16.205], [1.217, 7.099, 23.127], [2.314, 6.988, 21.429], [2.625, 1.87, 19.632], [6.754, 7.481, 19.502], [3.0, 5.37, 19.718], [2.484, 5.204, 23.437], [4.104, 1.803, 17.912], [1.22, 4.011, 15.346], [10.295, 6.147, 16.679], [1.346, 10.473, 16.386], [4.958, 10.585, 17.025], [9.311, 5.416, 21.668], [4.824, 8.197, 15.915], [1.392, 3.571, 19.384], [5.403, 3.828, 18.901], [1.656, 7.227, 19.506], [3.614, 5.349, 21.728], [1.103, 3.561, 23.108], [2.556, 7.183, 17.724], [8.974, 8.716, 22.074], [10.487, 1.596, 23.395], [4.169, 8.806, 17.792], [10.8, 5.495, 19.651], [8.189, 9.226, 19.927], [7.97, 10.51, 22.071], [9.231, 5.293, 18.219], [10.507, 5.387, 23.448], [8.031, 7.028, 21.104], [5.988, 8.564, 21.29], [8.218, 4.726, 19.897], [3.453, 8.37, 19.798], [4.533, 6.94, 22.789], [4.899, 0.197, 21.975], [2.608, 10.247, 18.063], [8.369, 7.2, 18.174], [9.891, 3.093, 15.894], [5.055, 1.264, 19.666], [2.813, 3.692, 17.933], [1.279, 10.446, 23.001], [5.691, 6.355, 15.874], [10.504, 0.448, 17.95], [7.935, 2.116, 15.564], [2.034, 5.633, 16.431], [5.442, 6.672, 18.093], [4.281, 5.112, 18.356], [4.115, 5.158, 16.487], [7.804, 5.434, 13.718], [10.45, 8.868, 16.394], [7.985, 9.244, 16.294], [7.593, 6.826, 15.209], [5.757, 2.42, 16.737], [1.341, 8.214, 13.706], [4.345, 9.075, 14.07], [0.465, 4.504, 11.378], [2.437, 9.349, 15.18], [2.279, 2.328, 14.473], [9.481, 4.351, 14.295], [9.306, 7.53, 15.767], [8.046, 4.135, 17.013], [9.98, 7.077, 14.161]]}, "run_times": ["melt and quench of 2 cells with the learned potential PET-MAD, 64 runs (165 atoms): 2,012 to 5,506 s each on 4 vCPUs (AMD EPYC, Intel Xeon).", "r²SCAN relaxation, 127 runs (165 atoms): 102 to 1,129 s each on 16 vCPUs (AMD EPYC, Intel Xeon).", "HSE06 single point, 4 runs (165 atoms): 474 to 1,427 s each on 16 vCPUs (AMD EPYC, Intel Xeon)."]}